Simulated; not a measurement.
{"formula": "FrAu3S2", "space_group": "P-3m1", "property": "Mössbauer parameters", "of": {"nucleus": "197Au"}, "method": {"name": "r²SCAN+rVV10", "program": "dft", "known_error": "Those of linear gold(I) were 11 to 38% too small, and those of square-planar gold(III) up to 1.9 mm/s off, most of all where the measured one is near zero."}, "notes": ["Spin–orbit coupling is left out, which can move the gradients at and beside Au. In our tests it moved some heavy elements' by next to nothing, and Bi's in Bi₂Se₃ by over half.", "The remaining notes are on the crystal's structure and ground state.", "Nearly all the compounds of Fr from which the hull is built are copies of like elements' compounds, so a missing competing phase is likelier than usual.", "The gap in r²SCAN+rVV10 is typically 20 to 30% too narrow, by our tests.", "With spin–orbit coupling a gap in r²SCAN+rVV10 is usually too narrow, so it needn't be nearer the real one than the gap without."], "structure": {"cell": {"a": 6.307, "c": 4.964}, "sites": [["Fr", "1a", 0, 0, 0], ["Au", "3f", 0.5, 0, 0.5], ["S", "2d", "1/3", "2/3", 0.2083]], "relaxed_in": "r²SCAN+rVV10", "starting_structure": "a guess, made by putting other elements into another crystal's structure, with its cell estimated from like compounds, by learned potentials and a fit to DFT's volumes"}, "values": {"sites": {"Au": {"isomer_shift_mm_per_s": null, "quadrupole_splitting_mm_per_s": -5.17, "Vzz_1e21_V_per_m2": -48.5, "asymmetry": 0.14, "Vzz_axis": "towards a neighbouring S"}}}, "ground_state": {"method": "r²SCAN+rVV10", "program": "dft", "energy_above_hull_meV_per_atom": 0, "magnetic_order": "none"}, "notes_on_the_results": {"notes": ["The parameters are for atoms at rest. Velocities are for the γ ray of 77.3 keV. The splitting has the sign of eQVzz, for the ground level's tabulated quadrupole moment Q of +547 mb (Stone, IAEA, INDC(NDS)-0833, 2021).", "At Au the isomer shift comes out as +2.25 mm/s.", "By Löwdin's projections in the DFT code, Au's d orbitals hold 9.70 electrons, and dxy + dx²−y² − (dxz + dyz)/2 − dz² is +0.24, with z along the axis of Vzz. These counts move charge from anions to cations, so they compare only between sites with like neighbours, and to about 0.03 electron. A positive imbalance makes Vzz more positive, but uneven p orbitals, which aren't counted, often outweigh it.", "The isomer shift is against a source in Pt, from the density at the nucleus by a straight line that is fitted to the measured shifts of 12 sites. It misses those by nearly a fifth of their range, so the shift isn't given as a value."]}, "run_times": {"this_property": ["r²SCAN+rVV10 single point with electric field gradients (6 atoms, 252 k-points): 9 s on 4 vCPUs (Intel Xeon).", "r²SCAN+rVV10 single point (6 atoms, 252 k-points): 22 s on 4 vCPUs (Intel Xeon).", "Together these used 2.1 vCPU-minutes."]}}